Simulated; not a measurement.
{"formula": "Ta14AuS2", "space_group": "R-3", "property": "optical response and colour of a metal", "method": {"name": "r²SCAN", "program": "dft", "known_error": "In our tests on 21 metals, its reflectance near 633 nm missed the measured one by 4 percentage points in the median, but by 19 to 28 in copper, TiN and AuAl₂, and in an earlier test by 38 in VN."}, "notes": ["The spectrum is that of independent particles, without local fields or spin–orbit coupling. The free electrons' damping isn't calculated, but taken as 0.1 eV. The transitions between bands are smeared by 0.1 eV, and their lifetimes, which would smooth peaks and dips, are left out.", "A reflectance is a flat surface's at normal incidence, and the colour is that of its mirror reflection in daylight. They and ε are means over polarisations. The film is free-standing and has that mean ε, and the sunlight is AM1.5G. The sphere is far smaller than the wavelength, and a value for a range is a mean over photon energy.", "The lowest plasmon is taken as the first energy at which ε₁ rises through zero with an ε₂ under 2, or under 5 if that zero is sharp. The strongest peak of energy loss can lie far higher. Over 8 eV ε₁ often grazes zero, so the plasmon can be many eV wide, and another zero could have counted. Its energy hasn't been tested against measurement."], "values": {"unscreened_plasma_energy_of_free_electrons_eV": 2.06, "least_unscreened_plasma_energy_over_polarisations_eV": 1.97, "polarisation_of_plasmon_and_onset": "none, as they are those of the mean ε", "lowest_plasmon_eV": 22.15, "interband_onset_eV": null, "reflectance_percent": {"450 nm": 53, "550 nm": 55, "633 nm": 57, "650 nm": 57}, "permittivity_at_633_nm": {"ε1": 2.6, "ε2": 28}, "interband_ε2": {"0.5 eV": 88, "0.75 eV": 55, "1 eV": 40, "1.25 eV": 41, "1.5 eV": 34, "2 eV": 27, "3 eV": 19, "5 eV": 11}, "colour_CIELAB": {"L*": 79, "a*": 1, "b*": 2, "C*": 2}, "sunlight_absorbed_by_an_opaque_piece_percent": 41, "daylight_through_a_10_nm_film_percent": 18, "width_of_hyperbolic_range_eV": 0.0, "absorption_of_a_small_sphere_in_water_um2_per_um3": {"400 to 700 nm": 11, "700 to 1350 nm": 3.8}, "mean_interband_ε2_from_800_to_2500_nm": 48}, "structure": {"cell": {"a": 7.437, "c": 18.39}, "sites": [["Ta", "6c", 0, 0, 0.4198], ["Ta", "18f", 0.0057, 0.2598, 0.7046], ["Ta", "18f", 0.0337, 0.7639, 0.1249], ["Au", "3a", 0, 0, 0], ["S", "6c", 0, 0, 0.2111]], "relaxed_in": "r²SCAN", "starting_structure": "a calculated one from the Materials Cloud three-dimensional crystals database, as copied in the data set Massive Atomic Diversity"}, "ground_state": {"method": "r²SCAN", "program": "dft", "energy_above_hull_meV_per_atom": 3, "magnetic_order": "none"}, "notes_on_the_results": {"notes": ["The free electrons' plasma energy is 2.06 eV (2.1 across c and 2.0 along c). The mean ε₁ first rises through zero at 0.24 eV, but with an ε₂ of 179 that is too damped to count as a plasmon. The lowest zero that is sharp, or has little loss, is the plasmon at 22.15 eV.", "The mean ε₂ of the transitions between bands is already over 1 at 0.3 eV, the lowest energy that is looked at, so no onset is given. A clear window, in which it stays under 1 just above the plasmon, is looked for only where the plasmon lies under 5 eV.", "The absorption of a small sphere of it in water has no strong, clear peak between 0.5 and 5 eV, but rises to 47 μm² per μm³ by 5 eV. The sphere's plasmon needs ε₁ near −3.5 and a small ε₂.", "From 0.52 eV to 0.84 eV, ε₁ is negative for one polarisation and positive for another, and that is the widest of several such stretches. But to count as hyperbolic it has to be larger in size than ε₂ in both, and no such range is 0.05 eV wide. Within that stretch it comes nearest at 0.76 eV, where ε is −1.8 + 56i across c and 4.5 + 53i along c."]}, "run_times": {"this_property": ["r²SCAN single point with independent-particle optics (17 atoms, 6×6×6 k-mesh, 157 empty bands): 46 min on 16 vCPUs (AMD EPYC)."]}}